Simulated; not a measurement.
{"formula": "CuNb13O33", "space_group": "C2/m", "property": "surface energy and band edges", "of": {"face": "(1 0 1)", "termination": "O, with Nb at 0.30 Å, O (out of 4 O) at 0.51 Å, O at 0.88 Å, Nb (out of NbO) at 1.12 Å, O (out of 3 O) at 1.39 Å, Nb at 1.96 Å, 2 O (out of 3 O) at 2.07 Å, O (out of NbO) at 2.29 Å, Nb at 2.79 Å, 3 O (out of 4 O) at 2.94 Å, O at 3.34 Å and Nb at 3.55 Å beneath it as cut"}, "method": {"name": "r²SCAN on a slab", "program": "dft"}, "notes": ["The cut isn't flat, but goes round some atoms.", "The cut breaks 13.2 Nb–O (2.06 to 2.45 Å) bonds per nm², for the two new faces together.", "The slab is bare and stoichiometric. A learned potential (PET-OMat) chose its cut and starting positions, from which r²SCAN relaxed it.", "The remaining notes are on the crystal's structure and ground state.", "r²SCAN binds monovalent Cu in oxides too weakly against divalent Cu and the metal, by about 0.1 eV for each Cu atom in our test against measurement. So it makes Cu₂O unstable against CuO and Cu, though the real one is stable.", "r²SCAN puts Cu's and Ag's filled d levels too high, so such a compound's gap is typically 0.8 to 1.5 eV too narrow, and can close."], "caution": "Some of these results are doubtful; see the notes after them.", "structure": {"cell": {"a": 22.619, "b": 3.811, "c": 15.502, "beta": 91.55}, "sites": [["Cu", "2a", 0, 0, 0], ["Nb", "2c", 0, 0, 0.5], ["Nb", "4i", 0.0694, 0, 0.7285], ["Nb", "4i", 0.088, 0, 0.1805], ["Nb", "4i", 0.1389, 0, 0.9665], ["Nb", "4i", 0.156, 0, 0.4082], ["Nb", "4i", 0.2242, 0, 0.6384], ["Nb", "4i", 0.2927, 0, 0.8726], ["O", "2d", 0, 0.5, 0.5], ["O", "4i", 0.0125, 0, 0.2116], ["O", "4i", 0.0345, 0, 0.6198], ["O", "4i", 0.0731, 0, 0.0486], ["O", "4i", 0.0825, 0, 0.4531], ["O", "4i", 0.102, 0, 0.8649], ["O", "4i", 0.129, 0, 0.2896], ["O", "4i", 0.1526, 0, 0.6931], ["O", "4i", 0.1821, 0, 0.113], ["O", "4i", 0.1959, 0, 0.5267], ["O", "4i", 0.2235, 0, 0.9307], ["O", "4i", 0.2512, 0, 0.3624], ["O", "4i", 0.2664, 0, 0.7637], ["O", "4i", 0.3201, 0, 0.5989], ["O", "4i", 0.3456, 0, 0.0028], ["O", "4i", 0.3884, 0, 0.8336], ["O", "4i", 0.4294, 0, 0.2536]], "relaxed_in": "r²SCAN", "starting_structure": "a measured one from the Crystallography Open Database", "slab": {"atoms": 94, "thickness_A": 12.6, "surface_cell": {"a": 3.81, "b": 27.77, "gamma": 90.0}}}, "values": {"surface_energy_J_per_m2": null, "ionisation_energy_eV": null, "electron_affinity_eV": null}, "ground_state": {"method": "r²SCAN", "program": "dft", "energy_above_hull_meV_per_atom": 3, "magnetic_order": "none"}, "notes_on_the_results": {"notes": ["More than 3.5 Å below the face, neighbouring atoms move 0.7 Å against each other as the slab relaxes, so it may no longer be a piece of this crystal. So its figures are unreliable, and none is given as a value."], "on_the_method": {"known_error": "None applies, since it gives no value."}}, "run_times": {"this_property": ["The learned potential PET-OMat, first guess at the structure, which DFT may not use (47 atoms): 16 s on 4 vCPUs (AMD EPYC).", "The learned potential PET-OMat, screening and relaxations of candidate slabs, 4 runs: from 5.6 min (at most 128 atoms, 1 face) to 13 min (at most 128 atoms, 8 faces) on 16 vCPUs (AMD EPYC), summing to 38 min.", "r²SCAN relaxation in a fixed cell, 6 runs (cell with vacuum): from 42 s (47 atoms, 10 k-points, 9 steps) to 4.8 min (94 atoms, 20 k-points, 9 steps) on 16 vCPUs (AMD EPYC), summing to 14 min.", "r²SCAN single point, 15 runs: from 17 s (47 atoms, 24 k-points) to 10 min (94 atoms, 75 k-points, cell with vacuum) on 16 vCPUs (AMD EPYC), summing to 37 min.", "r²SCAN single point (47 atoms, 4 k-points, cell with vacuum): 40 s on 4 vCPUs (AMD EPYC).", "r²SCAN single point with band energies, 4 runs: from 13 s (47 atoms, 40 k-points, bands at 1 k-point) to 5.3 min (188 atoms, 16 k-points, bands at 15 k-points, cell with vacuum) on 16 vCPUs (AMD EPYC), summing to 7.2 min.", "HSE06 single point with band energies (47 atoms, 20 k-points, bands at 3 k-points): 79 s on 32 vCPUs (AMD EPYC).", "HSE06 single point (47 atoms, 4 k-points, cell with vacuum): 11 min on 16 vCPUs (AMD EPYC).", "HSE06 single point (94 atoms, 5 k-points, cell with vacuum): 24 min on 32 vCPUs (AMD EPYC).", "Together these used 42 vCPU-hours.", "These runs were for 5 cuts of its faces together."]}}